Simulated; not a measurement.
{"formula": "GeS", "space_group": "P2_12_12_1", "property": "electronic permittivity and Born charges", "method": {"name": "HSE06 perturbation theory, with the ions held, on the structure from r²SCAN", "program": "dft", "known_error": "In our tests of HSE06 on 19 crystals without moments, the electronic permittivity was typically 2% from the measured one, and at worst 35% too low."}, "notes": ["The indices and the reflectance, at normal incidence, hold well below the gap and above the vibrations, and the polarisability is by Clausius and Mossotti's relation. A single permittivity is a mean over directions, and the single index and the reflectance follow from the mean electronic permittivity. The principal indices are listed lowest first, and the birefringence is their spread.", "Tensors have x along a and y in the plane of a and b, and a Born tensor is that of the atom at its site's listed position, with a row for each direction of the field. An element's sites are numbered in the structure's order.", "The structure's stability wasn't tested in HSE06.", "The remaining notes are on the crystal's structure and ground state.", "The gap in r²SCAN is typically 20 to 30% too narrow, by our tests."], "caution": "Some of these results are doubtful; see the notes after them.", "structure": {"cell": {"a": 5.689, "b": 5.739, "c": 11.359}, "sites": [["Ge", "4a", 0.2309, 0.1453, 0.2509], ["Ge", "4a", 0.2343, 0.4844, 0.971], ["S", "4a", 0.1846, 0.5803, 0.2615], ["S", "4a", 0.1886, 0.8989, 0.544]], "relaxed_in": "r²SCAN", "starting_structure": "a calculated one from the Alexandria database"}, "values": {"electronic_permittivity": 8.59, "refractive_index": 2.93, "principal_refractive_indices": [2.893, 2.947, 2.953], "birefringence": 0.06, "reflectance_below_the_gap": 0.241, "electronic_polarisability_Å3_per_formula_unit": 7.93, "electronic_permittivity_tensor": [[8.72, 0, 0], [0, 8.37, 0], [0, 0, 8.69]], "born_charges_e": [{"site": "Ge1", "mean": 2.54, "tensor": [[2.56, -0.02, -0.68], [0.53, 2.89, 0.22], [-0.23, 0.68, 2.17]]}, {"site": "Ge2", "mean": 2.52, "tensor": [[2.88, -0.13, -0.38], [0.39, 1.71, -0.28], [-0.09, -0.72, 2.97]]}, {"site": "S1", "mean": -2.75, "tensor": [[-2.59, 0.68, -0.79], [0.8, -3.0, -0.08], [-0.56, -0.11, -2.65]]}, {"site": "S2", "mean": -2.31, "tensor": [[-2.84, 0.9, -0.73], [0.57, -1.6, -0.22], [-0.26, -0.87, -2.49]]}]}, "measured": ["Measured on GeS (Pnma): electronic permittivity 14.8 (along c).", "Measured on GeS (Pnma): refractive index 3.48 (at 589 nm).", "Measured on GeS (Pnma): refractive index 3.267 (at 589 nm)."], "ground_state": {"method": "r²SCAN", "program": "dft", "energy_above_hull_meV_per_atom": 95, "magnetic_order": "none"}, "notes_on_the_results": {"notes": ["Those differ slightly, which adds to the error of any difference between the runs, and can by itself fail a check.", "The field's first k-mesh was too coarse, so HSE06's response is from a finer one.", "Where the gap without exact exchange is narrow or closed, as it is here, HSE06's electronic permittivity can be far off.", "The remaining notes are on the crystal's structure and ground state.", "In a separate calculation of its elastic constants at 0 K, a strain lowered the structure's energy, so it came out mechanically unstable. These values are for it undistorted.", "Another structure of this formula, a measured one (COD 2107064) in space group Pnma, whose strongest bonds, judged by their lengths, form layers, lies 51 meV per atom below the crystal."]}, "run_times": {"this_property": ["HSE06 single point (16 atoms, 24 k-points): 33 s on 16 vCPUs (Intel Xeon).", "HSE06 DFPT permittivity and Born charges with their ground state (16 atoms, 24 k-points): 11 min on 32 vCPUs (AMD EPYC).", "r²SCAN DFPT permittivity and Born charges with their ground state (16 atoms, 24 k-points): 2.8 min on 16 vCPUs (Intel Xeon).", "r²SCAN DFPT permittivity and Born charges with their ground state (16 atoms, 64 k-points, further k-points of its own for the field's response): 1.9 min on 16 vCPUs (Intel Xeon).", "HSE06 DFPT permittivity and Born charges with their ground state (16 atoms, 108 k-points, further k-points of its own for the field's response): 7.3 min on 32 vCPUs (Intel Xeon).", "Together these used 11 vCPU-hours."]}}